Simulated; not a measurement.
{"formula": "Ca4MgAu", "space_group": "F-43m", "property": "surface energy and work function", "of": {"face": "(1 0 0)", "terminations": ["4 Ca, with Ca at 0.81 Å beneath it as cut", "Ca, with 2 Ca at 0.60 Å beneath it as cut"]}, "method": {"name": "r²SCAN on a slab", "program": "dft", "known_error": "In our r²SCAN tests, work functions were 0.2 eV too low on average and up to 0.7 (37 faces of 16 crystals), and five elements' mean surface energies within 21% of measurement; compounds' are untested."}, "notes": ["The surface stress is rough: in our test on one face of a metal, it went from 0.8 to 1.9 N/m with the mesh and the thickness.", "The slab's two sides differ, so its energy and stress are their means, and any pair of numbers is in the order of the terminations.", "The slab is bare and stoichiometric. A learned potential (PET-OMat) chose its cut and starting positions, from which r²SCAN relaxed it, with its middle held. A reconstruction may have been missed, and no other thickness was tried.", "The values leave out spin–orbit coupling."], "structure": {"cell": {"a": 14.633}, "sites": [["Ca", "16e", 0.0969, 0.0969, 0.0969], ["Ca", "24f", 0.3094, 0, 0], ["Ca", "24g", 0.5556, 0.25, 0.25], ["Mg", "16e", 0.3273, 0.3273, 0.3273], ["Au", "16e", 0.8902, 0.8902, 0.8902]], "relaxed_in": "r²SCAN", "starting_structure": "a calculated one from the Materials Cloud three-dimensional crystals database, as copied in the data set Massive Atomic Diversity", "slab": {"atoms": 48, "thickness_A": 14.6, "surface_cell": {"a": 10.35, "b": 10.35, "gamma": 90.0}}}, "values": {"mean_surface_energy_J_per_m2": 0.66, "work_function_eV": [2.77, 2.79], "mean_tensile_surface_stress_averaged_over_directions_N_per_m": 0.5, "outer_atoms_move_out_from_slab_middle_A": [{"Ca": -0.12}, {"Ca": -0.36}]}, "ground_state": {"method": "r²SCAN", "program": "dft", "energy_above_hull_meV_per_atom": 0, "magnetic_order": "none"}, "notes_on_the_results": {"notes": ["The cut breaks 18.7 Ca–Ca (3.70 to 3.94 Å), 7.5 Ca–Au (3.04 to 3.70 Å) and 7.5 Ca–Mg (3.58 to 3.70 Å) bonds per nm², for the two new faces together.", "Another cut of this face gives 0.64 J/m², as the mean of its two sides.", "Another cut of this face gives 0.7 J/m²."]}, "run_times": {"this_property": ["The learned potential PET-OMat, first guess at the structure, which DFT may not use (24 atoms): 13 s on 4 vCPUs (Intel Xeon).", "The learned potential PET-OMat, screening and relaxations of candidate slabs, 3 runs (at most 112 atoms): from 80 s (1 face) to 4.5 min (8 faces) on 16 vCPUs (AMD EPYC), summing to 7.2 min.", "r²SCAN relaxation in a fixed cell, 7 runs (48 atoms, cell with vacuum): from 63 s (16 k-points, 4 steps) to 2.3 min (16 k-points, 5 steps) on 16 vCPUs (AMD EPYC), summing to 11 min.", "r²SCAN single point, 10 runs: from 62 s (48 atoms, 36 k-points, cell with vacuum) to 2.7 min (24 atoms, 312 k-points) on 16 vCPUs (AMD EPYC), summing to 17 min.", "Together these used 9.4 vCPU-hours.", "These runs were for 7 cuts of its faces together."]}}